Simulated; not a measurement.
{"material": "A free film of θ (C2/m) Al2O3 with (001) faces, 6 layers of cations thick, in a 2×1 cell, at its crystal's own lattice, with 2 × (HF taken up) on each face of the cell", "series": ["A free film of θ (C2/m) Al2O3 with (001) faces, 6 layers of cations thick, in a 2×1 cell, at its crystal's own lattice, with both faces ended alike. What changes is the ending.", "A free film of θ (C2/m) Al2O3 with (001) faces, 6 layers of cations thick, in a 2×1 cell, at its crystal's own lattice, with n × (HF taken up) on each face of the cell. What changes is the number n."], "method": "Plane-wave PAW DFT in VASP 6.6.1, with static nuclei and a 600 eV cutoff, on a neutral periodic film of Al24O36H4F4 with 14 Å of vacuum and a dipole correction. It was cut from the crystal's r²SCAN+rVV10 structure (indexed on a cell of 11.771, 2.904 and 5.610 Å at 90.0°, 104.0° and 90.0°), with a face of 5.807 × 6.062 Å at 76.1°. Energies are on a 2×2 k-mesh that is shifted off Γ. Levels are on a 2×2 one with Γ, which can miss a band's edge, and so are HSE06's energies, as differences from r²SCAN+rVV10's. One-shot HSE06 is HSE06's energy and levels on r²SCAN+rVV10's orbitals, without self-consistency. There is no vibrational energy, substrate or electrode. The learned potential PET-MAD, with an electrostatic term of ours, relaxed 660 arrangements of a face on 2 cuts of the crystal, with the inside held, and then 43 whole films. With its steps, r²SCAN+rVV10 relaxed 3 structures, and this is the lowest that keeps the phase. The others ended +0.10 and +0.11 eV from it. No larger cell was searched, and no other phase unless the film fell into it. Its cations were cut only as they can be in the face's smallest cell. Every atom was free, with no symmetry. The other functionals' values are single points on that structure and on its crystal's. By our own marks, a film keeps its phase if at most a twentieth of its middle layers' bonds break, as few are new, and as vectors they lie within 0.35 Å of the crystal's on average. A bond that moves by over 1.2 Å counts as broken.", "known_errors": ["We have no measured energy for this sort of ending.", "The crystals' ionisation energies in HSE06, one-shot or self-consistent, against 9 from photoemission on oxides and GaN: 7% off on average (our mark is 10%), and 3 are too large in size; the changes between them are 71% off (mark 50%), and 24 of 27 go the right way. This missed our marks.", "A search with twice the effort, from another seed, found a lower form, by over 0.02 J/m², in 3 of 34 films with an ending or moved ions that keep their phase. The largest gain was 0.09 J/m², or 8% of their mean surface energy.", "The records give the forms so found, but a film with no such start may have missed as much.", "With hydrogen on the faces, the levels depend on which of several nearly tied arrangements is lowest. In 33 of our first 94 watered films with several forms, those within 0.1 eV of each other differed by over 0.5 eV in the vacuum's step, and by up to 1.9 eV, or 30% of an ionisation energy.", "In PBEsol, Quantum ESPRESSO's energies for each area differ from VASP's by 1.1% on average, in 82 of our bare films.", "On average over the 27 of our bare Al2O3 films that had both, one-shot HSE06 differs from self-consistent HSE06 by 0.2% in the energy for each area, +0.06 eV (+0.8%) in the ionisation energy and -0.01 eV (-0.2%) in the gap."], "thickness_at_the_crystal's_density_nm": 1.63, "r²SCAN+rVV10_phase": "Of the 56 bonds that its middle has as cut, it has broken 0, and it has made 0 new. As vectors they lie 0.00 Å from the crystal's. The coordination there is 4.9. So it keeps its phase.", "energies": {"about": "The film's energy over that of its crystal and the gases, for the area of its two faces, so it's their mean. The cell takes up 4 HF, as free molecules at 0 K.", "surface_energy_J_per_m2": {"r²SCAN+rVV10": -0.697, "r²SCAN": -0.806, "PBEsol": -0.705, "LDA": -0.857, "one-shot HSE06": -0.738}, "the_compound's_usual_phase": "α (corundum, R-3c)", "the_film's_energy_over_that_phase's_crystal_and_the_gases_meV_per_cation": {"r²SCAN+rVV10": -46.9, "r²SCAN": -88.7, "PBEsol": -30.6, "LDA": -24.5, "one-shot HSE06": -86.0}, "its_own_crystal's_part_of_that_meV_per_cation": {"r²SCAN+rVV10": 76.9, "r²SCAN": 54.6, "PBEsol": 94.7, "LDA": 127.8, "one-shot HSE06": 45.1}, "coverage": "5.85 × (HF taken up) per nm²", "energy_of_the_change_from_the_bare_film_eV": {"for": "each (HF taken up)", "r²SCAN+rVV10": -2.838, "r²SCAN": -2.725, "PBEsol": -2.575, "LDA": -2.946, "one-shot HSE06": -2.499, "methods_agree_on_the_sign": "yes"}}, "r²SCAN+rVV10_stress": {"about": "The film's stress beyond its crystal's, as the mean of its two faces. It's positive where a face would shrink, and x is along the cell's first axis.", "surface_stress_N_per_m": {"xx": -0.31, "yy": -1.64, "xy": -0.28}}, "levels_eV": {"the_top's_vacuum_over_the_bottom's": {"r²SCAN+rVV10": 0.0, "r²SCAN": 0.0, "PBEsol": 0.0, "LDA": 0.0}, "about_the_edges": "Against the vacuum beside each face. The film's own edges are its last filled and first empty levels, wherever in the film they lie. The crystal's edges are those of the bulk, placed by the mean potential at the middle layers' cations, so they leave out surface states and confinement.", "the_film's_own_edges": {"r²SCAN+rVV10": {"top": {"ionisation_energy": 7.28, "electron_affinity": 1.62}, "bottom": {"ionisation_energy": 7.28, "electron_affinity": 1.62}, "gap": 5.66}, "one-shot HSE06": {"top": {"ionisation_energy": 8.13, "electron_affinity": 1.48}, "bottom": {"ionisation_energy": 8.13, "electron_affinity": 1.48}, "gap": 6.65}}, "the_crystal's_edges": {"r²SCAN+rVV10": {"top": {"ionisation_energy": 7.27, "electron_affinity": 1.7}, "bottom": {"ionisation_energy": 7.27, "electron_affinity": 1.7}, "gap": 5.56}, "one-shot HSE06": {"top": {"ionisation_energy": 8.11, "electron_affinity": 1.54}, "bottom": {"ionisation_energy": 8.11, "electron_affinity": 1.54}, "gap": 6.57}}, "change_in_the_crystal's_ionisation_energy_from_the_bare_film_as_the_faces'_mean": {"r²SCAN+rVV10": -1.2, "one-shot HSE06": -1.21, "methods_agree_on_the_sign": "yes"}}, "r²SCAN+rVV10_structure": {"about": "Coordinations are Hoppe's effective ones, with their weighted bond lengths. An anion's charge is Bader's, with its hydrogens'. A face's anions are those down to 1.2 Å under its outer layer of cations.", "space_group_within_0.05_A": "P-1", "its_cut_leaves_two_like_faces": true, "the_crystal": {"coordination": 4.9, "bond_A": 1.85, "bader_charge_e": 2.5, "anions": ["8 O on 3 cations at 1.81 Å, -1.66 e", "4 O on 4 cations at 1.93 Å, -1.68 e"]}, "layers_of_cations_from_the_top": {"coordination": [5.0, 4.9, 4.9, 4.9, 4.9, 5.0], "bond_A": [1.831, 1.848, 1.85, 1.85, 1.848, 1.831], "bader_charge_e": [2.51, 2.5, 2.5, 2.5, 2.5, 2.51]}, "spacings_between_them_A": [2.854, 2.603, 2.837, 2.602, 2.854], "their_changes_from_the_crystal's_percent": [0.6, -0.1, 0.0, -0.1, 0.6], "each_face's_anions_and_any_foreign_ones_inside": {"top": ["2 F on 2 cations at 1.89 Å, -0.88 e", "4 O on 3 cations at 1.81 Å, -1.66 e", "2 OH on 2 cations at 1.84 Å, -0.83 e"], "bottom": ["2 F on 2 cations at 1.89 Å, -0.88 e", "4 O on 3 cations at 1.81 Å, -1.66 e", "2 OH on 2 cations at 1.84 Å, -0.83 e"]}, "cell_A": [[5.807, 0.0, 0.0], [1.452, 5.886, 0.0], [0.0, 0.0, 30.8]], "fractional_positions": {"F": "0.6439 0.4191 0.7722; 0.1439 0.4192 0.7722; 0.6623 0.3551 0.2278; 0.1624 0.3552 0.2278", "H": "0.6156 0.0536 0.7715; 0.1171 0.0539 0.7713; 0.6892 0.7205 0.2287; 0.1901 0.7206 0.2286", "O": "0.4863 0.0719 0.7510; 0.9868 0.0719 0.7510; 0.8261 0.6928 0.7251; 0.3262 0.6928 0.7250; 0.6706 0.3285 0.6958; 0.1706 0.3286 0.6958; 0.5216 0.9126 0.6577; 0.0216 0.9125 0.6577; 0.8636 0.5504 0.6310; 0.3636 0.5504 0.6310; 0.2075 0.1713 0.6002; 0.7075 0.1712 0.6002; 0.5418 0.8345 0.5766; 0.0418 0.8345 0.5766; 0.8862 0.4559 0.5454; 0.3862 0.4559 0.5454; 0.7278 0.0895 0.5193; 0.2278 0.0895 0.5193; 0.5788 0.6846 0.4807; 0.0788 0.6846 0.4807; 0.9204 0.3181 0.4546; 0.4204 0.3181 0.4546; 0.7648 0.9396 0.4234; 0.2648 0.9396 0.4234; 0.0990 0.6029 0.3998; 0.5990 0.6029 0.3998; 0.4428 0.2238 0.3690; 0.9428 0.2238 0.3690; 0.2848 0.8616 0.3423; 0.7848 0.8617 0.3423; 0.6356 0.4457 0.3042; 0.1356 0.4458 0.3042; 0.4800 0.0815 0.2750; 0.9801 0.0815 0.2750; 0.8194 0.7024 0.2490; 0.3197 0.7024 0.2490", "Al": "0.9051 0.3803 0.7335; 0.4051 0.3804 0.7335; 0.0386 0.8424 0.7129; 0.5386 0.8424 0.7129; 0.6534 0.3913 0.6405; 0.1534 0.3913 0.6405; 0.7847 0.8613 0.6206; 0.2847 0.8613 0.6206; 0.9642 0.1442 0.5561; 0.4642 0.1442 0.5561; 0.5962 0.6157 0.5361; 0.0962 0.6157 0.5361; 0.7103 0.1583 0.4639; 0.2103 0.1583 0.4639; 0.8424 0.6299 0.4439; 0.3424 0.6299 0.4439; 0.0216 0.9129 0.3794; 0.5217 0.9129 0.3794; 0.6529 0.3829 0.3595; 0.1529 0.3829 0.3595; 0.2676 0.9318 0.2871; 0.7676 0.9319 0.2871; 0.4011 0.3939 0.2665; 0.9011 0.3939 0.2665"}}, "notes_on_the_results": {"doubts": ["It lies on another cut of the crystal than the one that breaks the fewest bonds, on which it ended higher or left its phase. Like films may lie on either cut, and a difference between them can be mainly due to that."]}, "run_times": ["a crystal's r²SCAN+rVV10 relaxation in VASP, with steps from PET-MAD (10 atoms): 394 s on 16 vCPUs (Intel Xeon).", "a search of the faces with the learned potential PET-MAD, 7 runs (30 to 68 atoms): 96 to 349 s each on 16 vCPUs (AMD EPYC, Intel Xeon).", "a film's r²SCAN+rVV10 relaxation in VASP, with steps from PET-MAD, 6 runs (30 atoms): 283 to 620 s each on 16 vCPUs (AMD EPYC, Intel Xeon).", "a film's r²SCAN+rVV10 relaxation in VASP, with steps from PET-MAD, 3 runs (68 atoms): 400 to 662 s each on 32 vCPUs (AMD EPYC).", "relaxations with the learned potential PET-MAD, 5 runs (30 to 68 atoms): 21 to 44 s each on 8 vCPUs (AMD EPYC, Intel Xeon).", "a film's single points in VASP, in r²SCAN+rVV10, r²SCAN, PBEsol and the LDA, with Bader's charges by critic2 (68 atoms): 389 s on 32 vCPUs (AMD EPYC).", "a film's one-shot HSE06 single point in VASP, after one in r²SCAN+rVV10, 2 runs (30 to 68 atoms): 105 to 337 s each on 16 vCPUs (AMD EPYC).", "a crystal's single points in VASP, in r²SCAN+rVV10, r²SCAN, PBEsol and the LDA, with Bader's charges by critic2, 2 runs (10 to 20 atoms): 132 to 176 s each on 16 vCPUs (AMD EPYC).", "a crystal's one-shot HSE06 single point in VASP, after one in r²SCAN+rVV10 (20 atoms): 112 s on 16 vCPUs (Intel Xeon).", "a crystal's one-shot HSE06 single point in VASP, after one in r²SCAN+rVV10, 3 runs (10 atoms): 70 to 212 s each on 8 vCPUs (AMD EPYC).", "a crystal's r²SCAN+rVV10 relaxation in VASP, with steps from PET-MAD (10 atoms): 409 s on 8 vCPUs (AMD EPYC).", "a crystal's single points in VASP, in r²SCAN+rVV10, r²SCAN, PBEsol and the LDA, with Bader's charges by critic2, 2 runs (10 atoms): 143 to 185 s each on 8 vCPUs (AMD EPYC).", "a film's single points in VASP, in r²SCAN+rVV10, r²SCAN, PBEsol and the LDA, with Bader's charges by critic2 (30 atoms): 188 s on 16 vCPUs (AMD EPYC).", "a film's HSE06 single point in VASP, after one in r²SCAN+rVV10 (30 atoms): 466 s on 32 vCPUs (AMD EPYC).", "a crystal's HSE06 single point in VASP, after one in r²SCAN+rVV10 (10 atoms): 370 s on 16 vCPUs (AMD EPYC).", "a molecule's r²SCAN+rVV10 relaxation in VASP, and its single points in the other functionals (2 atoms): 496 s on 16 vCPUs (AMD EPYC)."]}